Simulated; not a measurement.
{"formula": "BaPt2Cu", "space_group": "R3m", "property": "electric field gradients and quadrupole couplings", "method": {"name": "r²SCAN", "program": "dft", "known_error": "These runs use's own PAW data, which differ from the ground state's."}, "notes": ["The gradients are for atoms at rest. Vzz is the tensor's principal value of largest size. A coupling is the size of eQVzz/h, for the isotope's tabulated quadrupole moment Q (Stone, IAEA, INDC(NDS)-0833, 2021). A site's number counts its element's sites in the structure's order.", "Spin–orbit coupling is left out, which can move the gradients at and beside Pt. In our tests it moved some heavy elements' by next to nothing, and Bi's in Bi₂Se₃ by over half."], "caution": "Some of these results are doubtful; see the notes after them.", "structure": {"cell": {"a": 4.477, "c": 16.171}, "sites": [["Ba", "3a", 0, 0, 0], ["Pt", "3a", 0, 0, 0.1864], ["Pt", "3a", 0, 0, 0.5055], ["Cu", "3a", 0, 0, 0.8184]], "relaxed_in": "r²SCAN", "starting_structure": "a calculated one from the Alexandria database"}, "values": {"sites": {"Ba": {"Vzz_1e21_V_per_m2": -15.1, "asymmetry": 0.0, "isotope": "137Ba", "quadrupole_coupling_size_MHz": 86.1, "highest_NQR_line_MHz": 43.1}, "Pt1": {"Vzz_1e21_V_per_m2": 26.0, "asymmetry": 0.0, "Vzz_axis": "along c"}, "Pt2": {"Vzz_1e21_V_per_m2": 18.7, "asymmetry": 0.0, "Vzz_axis": "along c"}, "Cu": {"Vzz_1e21_V_per_m2": 7.21, "asymmetry": 0.0, "isotope": "63Cu", "quadrupole_coupling_size_MHz": 38.4, "highest_NQR_line_MHz": 19.2}}}, "ground_state": {"method": "r²SCAN", "program": "dft", "energy_above_hull_meV_per_atom": 101, "magnetic_order": "none"}, "notes_on_the_results": {"notes": ["By Löwdin's projections in the DFT code, Pt1's d orbitals hold 9.06 electrons, and dxy + dx²−y² − (dxz + dyz)/2 − dz² is −0.24, with z along the axis of Vzz; Pt2's d orbitals hold 9.08 electrons, and dxy + dx²−y² − (dxz + dyz)/2 − dz² is −0.30, with z along the axis of Vzz. These counts move charge from anions to cations, so they compare only between sites with like neighbours, and to about 0.03 electron. A positive imbalance makes Vzz more positive, but uneven p orbitals, which aren't counted, often outweigh it.", "The gradient at Pt1 and Pt2 is what is left of large parts that cancel.", "At Ba and Cu, a coarser mesh of k-points may change the gradient by up to a quarter, or by 0.04 × 10²¹ V/m² where it is small.", "We haven't compared a gradient at Pt1 and Pt2 with measurement, so the known error doesn't cover it."]}, "run_times": {"this_property": ["r²SCAN single point with electric field gradients (4 atoms, 12,800 k-points): 3.2 min on 4 vCPUs (Intel Xeon).", "r²SCAN single point with electric field gradients on a coarser k-mesh as a check (4 atoms, 5,324 k-points): 3.1 min on 4 vCPUs (Intel Xeon).", "r²SCAN single point (4 atoms, 2,560 k-points): 44 s on 4 vCPUs (AMD EPYC).", "Together these used 28 vCPU-minutes."]}}